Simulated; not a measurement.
{"series": "Capture at the levels of Bi_Si in α-quartz SiO₂", "what_changes": "the charge", "about": "These values are gathered from the members' own records, and the series may have further members that aren't given here. A pair of members is compared in the methods that have both. The methods disagree on it if two put it in opposite orders, each by more than any stated margin, and it's otherwise too close to tell if one is within that margin. Signs are counted likewise. A percentage is null where the mean size is within the margin. Agreement between methods doesn't show that they're right.", "quantities": [{"quantity": "the level above the valence band, in eV", "methods_and_checks": ["DFT, in supercells of 120 to 224 sites, with the screened hybrid HSE06, r²SCAN with 1/ε∞ of exact exchange (DD-r²SCAN), the middle-range hybrid HISS and plain r²SCAN. Each has its own band edges and its own curves, along the line between the two charges' minima. A small v is a vacancy. HSE06's levels passed their lab check, missing 55 measured ones, mostly in Si, Ge and GaN, by 0.13 eV on average (10% of the gap), while HISS's and r²SCAN's failed it. HSE06's differences within a host missed by 0.14 eV, nearly their own mean size, its only three in oxides were about 0.4 eV too shallow, and no gate oxide or silicon nitride was checked."], "members": [{"member": "(+1/0)", "note": "Its own record has further notes.", "HSE06": 2.16, "DD-r²SCAN": 3.78, "HISS": 2.89, "r²SCAN": 1.23}, {"member": "(0/-1)", "note": "Its own record has further notes.", "HSE06": 3.32, "DD-r²SCAN": 4.86, "HISS": 3.86, "r²SCAN": 2.5}], "agreement": {"margin": 0.03, "all methods": {"on_each_member's_sign": {"agree": 2, "disagree": 0}, "on_each_pair's_order": {"disagree": 0}}, "DD-r²SCAN against HSE06": {"on_each_member's_sign": {"agree": 2, "disagree": 0}, "on_each_pair's_order": {"disagree": 0}, "mean_difference": 1.58, "mean_absolute_difference_as_percent_of_the_mean_size": 57.7, "mean_absolute_difference_in_changes_between_members_as_percent_of_their_mean_size": 6.9}, "HISS against HSE06": {"on_each_member's_sign": {"agree": 2, "disagree": 0}, "on_each_pair's_order": {"disagree": 0}, "mean_difference": 0.635, "mean_absolute_difference_as_percent_of_the_mean_size": 23.2, "mean_absolute_difference_in_changes_between_members_as_percent_of_their_mean_size": 16.4}, "r²SCAN against HSE06": {"on_each_member's_sign": {"agree": 2, "disagree": 0}, "on_each_pair's_order": {"disagree": 0}, "mean_difference": -0.875, "mean_absolute_difference_as_percent_of_the_mean_size": 31.9, "mean_absolute_difference_in_changes_between_members_as_percent_of_their_mean_size": 9.5}}}, {"quantity": "the mean of the two charges' relaxation energies, in eV", "methods_and_checks": ["DFT, in supercells of 120 to 224 sites, with the screened hybrid HSE06, r²SCAN with 1/ε∞ of exact exchange (DD-r²SCAN), the middle-range hybrid HISS and plain r²SCAN. Each has its own band edges and its own curves, along the line between the two charges' minima. A small v is a vacancy. These missed their lab check: 20 in HSE06, mostly in GaN, were too large by 0.17 eV on average (53% of their mean), as an offset and not a factor, though changes within a host were good to 28%."], "members": [{"member": "(+1/0)", "note": "Its own record has further notes.", "HSE06": 1.3, "DD-r²SCAN": 1.58, "HISS": 1.51, "r²SCAN": 1.13}, {"member": "(0/-1)", "note": "Its own record has further notes.", "HSE06": 1.35, "DD-r²SCAN": 1.51, "HISS": 1.5, "r²SCAN": 1.23}], "agreement": {"margin": 0.03, "all methods": {"on_each_member's_sign": {"agree": 2, "disagree": 0}, "on_each_pair's_order": {"agree": 0}}, "DD-r²SCAN against HSE06": {"on_each_member's_sign": {"agree": 2, "disagree": 0}, "on_each_pair's_order": {"agree": 0}, "mean_difference": 0.22, "mean_absolute_difference_as_percent_of_the_mean_size": 16.6, "mean_absolute_difference_in_changes_between_members_as_percent_of_their_mean_size": 240.0}, "HISS against HSE06": {"on_each_member's_sign": {"agree": 2, "disagree": 0}, "on_each_pair's_order": {"agree": 0, "disagree": 0}, "mean_difference": 0.18, "mean_absolute_difference_as_percent_of_the_mean_size": 13.6, "mean_absolute_difference_in_changes_between_members_as_percent_of_their_mean_size": 120.0}, "r²SCAN against HSE06": {"on_each_member's_sign": {"agree": 2, "disagree": 0}, "on_each_pair's_order": {"disagree": 0}, "mean_difference": -0.145, "mean_absolute_difference_as_percent_of_the_mean_size": 10.9, "mean_absolute_difference_in_changes_between_members_as_percent_of_their_mean_size": 100.0}}}, {"quantity": "the classical barrier to capturing a hole, in eV, where the level is in the gap and the curves give one under 2.5", "methods_and_checks": ["DFT, in supercells of 120 to 224 sites, with the screened hybrid HSE06, r²SCAN with 1/ε∞ of exact exchange (DD-r²SCAN), the middle-range hybrid HISS and plain r²SCAN. Each has its own band edges and its own curves, along the line between the two charges' minima. A small v is a vacancy. These missed their lab check: half of 16 in HSE06 were 0.12 to 2.3 eV where the measured activation energy is under 0.09, so a high one doesn't show that the real capture is slow."], "members": [{"member": "(+1/0)", "note": "Its own record has further notes.", "r²SCAN": 0.0}, {"member": "(0/-1)", "note": "Its own record has further notes."}]}]}